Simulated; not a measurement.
{"formula": "BaYMnO4", "space_group": "Pnma", "property": "band gap", "method": {"name": "HSE06, without phonons or spin–orbit coupling", "program": "dft", "known_error": "In our tests on 44 magnetic insulators of 3d metals, HSE06 missed the measured gap, mostly an edge of absorption, by 0.7 eV on average, and was usually too wide."}, "notes": ["HSE06's band edges were sought on its k-mesh, at points where the ground state's bands lie at or near their edges, and where its own levels pointed to a narrower gap. So a place that symmetry doesn't fix is usually taken from those bands, and is only rough.", "Coordinates of k are in the reciprocal axes of the conventional cell.", "The remaining notes are on the crystal's structure and ground state.", "r²SCAN+U can choose the wrong magnetic order, or give one to a crystal that really has none."], "values": {"band_gap_eV": 1.99, "gap_type": "direct", "valence_top_at": "near k = (0, 0.44, 0)", "conduction_bottom_at": "near k = (0, 0.44, 0)", "least_direct_gap_eV": 1.99, "sizes_of_the_largest_moments_within_atomic_spheres_μB": {"Mn": 3.29}}, "structure": {"cell": {"a": 13.134, "b": 5.705, "c": 10.243}, "sites": [["Ba", "4c", 0.0852, 0.25, 0.1001], ["Ba", "4c", 0.2881, 0.25, 0.824], ["Y", "4c", 0.0872, 0.25, 0.4872], ["Y", "4c", 0.3601, 0.25, 0.1906], ["Mn", "4c", 0.0341, 0.25, 0.7766], ["Mn", "4c", 0.3104, 0.25, 0.4761], ["O", "4c", 0.2162, 0.25, 0.3263], ["O", "4c", 0.4066, 0.25, 0.6118], ["O", "8d", 0.0015, 0.012, 0.6419], ["O", "8d", 0.1066, 0.0061, 0.867], ["O", "8d", 0.2149, 0.0067, 0.5603]], "relaxed_in": "r²SCAN+U (U = 1.7 eV on Mn)", "starting_structure": "a guess, made by putting other elements into another crystal's structure, and relaxing or resizing it with learned potentials"}, "ground_state": {"method": "r²SCAN+U", "program": "dft", "energy_above_hull_meV_per_atom": 0, "band_gap_eV": 0.69, "magnetic_order": "antiferromagnetic"}, "run_times": {"this_property": ["HSE06 single point with band energies (56 atoms, 8 k-points, bands at 5 k-points, spin-polarised): 96 s on 32 vCPUs (Intel Xeon)."]}}